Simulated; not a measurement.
{"formula": "La3GaSb", "space_group": "P2_1/m", "property": "Mössbauer parameters", "of": {"nucleus": "121Sb"}, "method": {"name": "r²SCAN+rVV10", "program": "dft", "known_error": "In our tests its isomer shifts missed 16 measured ones by 0.5 mm/s on average, and its quadrupole couplings missed 83 measured ones of various elements, three of them Sb's, by 10% in the median."}, "notes": ["The parameters are for atoms at rest. Velocities are for the γ ray of 37.13 keV. The coupling is eQVzz, for the ground level's tabulated quadrupole moment Q of −543 mb (Stone, IAEA, INDC(NDS)-0833, 2021).", "The hyperfine field rests on the calculated magnetic order, leaves out its orbital and dipolar parts, and isn't given as a value. At Sb in Pd₂MnSb it was 15% too large (Phys. Rev. C 13, OSTI 7362589).", "The isomer shift is against InSb, from the density at the nucleus by a straight line that is fitted to the measured shifts of 16 sites. In our tests that line put InSb itself at +0.47 mm/s, and not at zero. How well it ranks similar crystals hasn't been tested.", "Spin–orbit coupling is left out, which can move the gradients at and beside Sb. In our tests it moved some heavy elements' by next to nothing, and Bi's in Bi₂Se₃ by over half.", "The gradients are those of the magnetic state, whose order, uneven filling of the orbitals or slight distortion can give a site a gradient or an asymmetry that the structure's symmetry forbids.", "Where the asymmetry is near 1, the signs and Vzz's axis say little.", "The remaining notes are on the crystal's structure and ground state.", "r²SCAN+rVV10 can give a metal moments that are too large, or that the real one lacks, and can choose the wrong order."], "values": {"sites": {"Sb": {"isomer_shift_mm_per_s": 1.27, "quadrupole_coupling_mm_per_s": 1.29, "Vzz_1e21_V_per_m2": -2.94, "asymmetry": 0.93, "Vzz_axis": "along b", "contact_hyperfine_field_T": null}}}, "structure": {"cell": {"a": 8.528, "b": 4.297, "c": 8.992, "beta": 104.55}, "sites": [["La", "2e", 0.1044, 0.25, 0.239], ["La", "2e", 0.297, 0.25, 0.9414], ["La", "2e", 0.6656, 0.25, 0.4138], ["Ga", "2e", 0.0542, 0.25, 0.5868], ["Sb", "2e", 0.6033, 0.25, 0.7716]], "relaxed_in": "r²SCAN+rVV10", "starting_structure": "a calculated one from the Alexandria database"}, "ground_state": {"method": "r²SCAN+rVV10", "program": "dft", "energy_above_hull_meV_per_atom": 25, "magnetic_order": "ferromagnetic"}, "notes_on_the_results": {"notes": ["At Sb the calculation gives a contact hyperfine field of zero.", "By Löwdin's projections, Sb's valence shell holds 1.50 s and 3.76 p electrons, of which the p orbital along the axis of Vzz holds 1.26 electrons, and the two across it 1.25 each on average. These counts move charge from anions to cations, so they compare only between sites with like neighbours, and to about 0.03 electron. In our tests an imbalance of under 0.2 electron followed the gradient poorly. In a few test crystals an s electron was worth about −19 mm/s of shift, and a p electron +1."]}, "run_times": {"this_property": ["r²SCAN+rVV10 single point with electric field gradients, 2 runs (10 atoms, spin-polarised): 62 s (616 k-points) and 3.8 min (1,260 k-points) on 16 vCPUs (AMD EPYC).", "r²SCAN+rVV10 single point (10 atoms, 288 k-points, spin-polarised): 72 s on 16 vCPUs (AMD EPYC).", "Together these used 97 vCPU-minutes."]}}